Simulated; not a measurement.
{"material": "Ta₂Co on ZnSe(001)", "family": "metallic compounds on III–V and II–VI semiconductors", "design": {"semiconductor": "ZnSe", "face": "(001)", "contact": "Ta2Co"}, "name": "Ta₂Co on ZnSe(001)", "semiconductor": "ZnSe", "semiconductor_face": "(001)", "contact": "Ta2Co", "contact_structure": "relaxed from COD 1524529", "contact_space_group": "I4/mcm", "spin": "none, so any magnetic order is left out", "terminating_element": null, "segregated_element": null, "method": "Periodic cells of alternating semiconductor and contact, each with two interfaces and its own orientation of the contact, which takes the strain. The learned potential PET-MAD chose each cell's endings and arrangement. Our DFT code then relaxed all but the semiconductor's middle in r²SCAN (PAW, 480 eV). A barrier joins r²SCAN's Fermi level to the bulk's HSE06 band edges through the electrostatic potential in that middle, with spin–orbit coupling in the valence edge. It and the interface energy are means of the cell's two interfaces. The interface energy is against the bulk semiconductor and the strained contact, whose strain energy is the learned potential's, at the chemical potentials given, which are in the middle of any range that is left free, and against the pure element for any added atoms. That with no reservoir has each cell at the potentials that favour it least, of those that the two crystals allow. A relaxation has settled once its forces are under 0.12 eV/Å and the next step promises under 0.03 eV, or once they are under 0.35 eV/Å and two steps have gained under 0.03 eV.", "check_against_measurements": {"summary": "This method failed its comparison with measurements on such contacts. Against 47 published barriers of cleanly laid contacts on III–V crystals, nearly all pure metals and two on an antimony-covered face, it was 0.30 eV off (root mean square), and 0.19 eV too low on average. The difference between two contacts on one crystal was 0.22 eV off, which is worse than the 0.17 eV of predicting none, though the difference between two semiconductors under one metal did beat that. These compounds, the ordered alloys and interface energies are unchecked. So these values are this method's, and aren't known to be a real contact's.", "properties": {}}, "notes": ["every interface is clean and at 0 K; the search lets the outer 3 to 4 Å of each crystal mix, which for a reactive metal can take up most or all of the contact, as that may be only 11 Å thick", "the search is short and can miss the lowest arrangement, and the barriers have no image lowering or band bending", "the k-mesh is shifted to leave out the zone's centre, so states at a band's very edge aren't sampled; a negative barrier means that the Fermi level lies in the band, and its size is rough", "VASP supplied the band edges' small steps from the k-mesh to the true extrema, and the spin–orbit shift", "the comparison with measurements above has no II–VI crystal; in a separate one, electron barriers on ZnS, ZnTe and CdTe were nearly 0.4 eV too low"], "caution": "Some of these results are doubtful; see the notes after them.", "electron_barrier_eV": 1.34, "hole_barrier_eV": 0.95, "hse06_band_gap_eV": 2.29, "interface_energy_J_per_m2": 0.89, "interface_energy_with_no_reservoir_J_per_m2": 1.58, "values_are": "means over the cells", "cells_without_a_result": 0, "barrier_standard_error_eV": 0.32, "barrier_standard_error_is": "from the difference between a cell's two interfaces", "chemical_potentials_against_the_elements_eV": {"Zn": -0.85, "Se": -0.85, "Ta": -0.14, "Co": -0.28}, "cells": [{"contact_face": "(101)", "contact_strains_percent": [2.1, -1.1], "area_angstrom2": 96.3, "formula": "Co32Se56Ta64Zn47", "electron_barrier_eV": 1.33, "hole_barrier_eV": 0.96, "interface_energy_J_per_m2": 0.95, "rough_electron_barriers_at_the_semiconductors_upper_and_lower_faces_from_the_field_in_its_middle_eV": [1.75, 0.91], "k_mesh": [4, 2, 1], "largest_force_eV_per_angstrom": 0.055, "relaxation_settled": true, "thickest_mixed_layer_angstrom": 0.0, "contact_atoms": 96, "contact_atoms_over_3.6_angstrom_from_the_semiconductors": 64, "structure_from_the_learned_potential": {"lattice_angstrom": [[8.015, 0.0, 0.0], [0.0, 12.022, 0.0], [-3.342, -2.32, 40.134]], "species": ["Ta", "Ta", "Ta", "Ta", "Co", "Co", "Co", "Co", "Ta", "Ta", "Ta", "Ta", "Ta", "Ta", "Ta", "Ta", "Co", "Co", "Co", "Co", "Ta", "Ta", "Ta", "Ta", "Zn", "Se", "Se", "Se", "Se", "Se", "Se", "Se", "Zn", "Zn", "Zn", "Zn", "Zn", "Se", "Se", "Se", "Se", "Se", "Se", "Zn", "Zn", "Zn", "Zn", "Zn", "Zn", "Se", "Se", "Se", "Se", "Se", "Se", "Zn", "Zn", "Zn", "Zn", "Zn", "Zn", "Se", "Se", "Se", "Se", "Se", "Se", "Zn", "Zn", "Zn", "Zn", "Zn", "Zn", "Se", "Se", "Se", "Se", "Se", "Se", "Zn", "Zn", "Zn", "Zn", "Zn", "Zn", "Se", "Se", "Se", "Se", "Se", "Se", "Zn", "Zn", "Zn", "Zn", "Zn", "Zn", "Se", "Se", "Se", "Se", "Se", "Se", "Zn", "Zn", "Zn", "Zn", "Zn", "Zn", "Se", "Se", "Se", "Se", "Se", "Se", "Zn", "Zn", "Zn", "Se", "Se", "Se", "Se", "Se", "Se", "Se", "Zn", "Zn", "Co", "Ta", "Ta", "Ta", "Ta", "Co", "Co", "Co", "Ta", "Ta", "Ta", "Ta", "Ta", "Ta", "Ta", "Ta", "Co", "Co", "Co", "Co", "Ta", "Ta", "Ta", "Ta", "Ta", "Ta", "Ta", "Ta", "Co", "Co", "Co", "Co", "Ta", "Ta", "Ta", "Ta", "Ta", "Ta", "Ta", "Ta", "Co", "Co", "Co", "Co", "Ta", "Ta", "Ta", "Ta", "Ta", "Ta", "Ta", "Ta", "Co", "Co", "Co", "Co", "Ta", "Ta", "Ta", "Ta", "Ta", "Ta", "Ta", "Ta", "Co", "Co", "Co", "Co", "Ta", "Ta", "Ta", "Ta"], "cartesian_positions_angstrom": [[1.856, 5.497, -15.532], [1.884, 11.531, -15.528], [5.878, 2.522, -15.465], [5.878, 8.521, -15.45], [7.456, 10.573, -15.116], [3.453, 7.534, -15.068], [3.44, 1.528, -15.056], [7.454, 4.553, -15.049], [5.049, 11.533, -14.929], [1.031, 2.514, -14.919], [5.045, 5.527, -14.879], [1.006, 8.512, -14.892], [3.5, 3.554, -13.653], [3.432, 9.573, -13.665], [7.461, 12.606, -13.63], [7.49, 6.632, -13.583], [1.192, 10.616, -13.322], [5.165, 1.507, -13.163], [1.158, 4.443, -13.203], [5.108, 7.556, -13.063], [2.634, 6.451, -13.02], [6.717, 9.645, -12.942], [2.656, 12.577, -12.94], [6.664, 3.602, -12.917], [1.043, 8.489, -12.175], [4.883, 5.357, -12.143], [4.845, 11.347, -12.187], [0.824, 2.356, -12.1], [0.135, 11.338, -11.385], [3.973, 2.346, -11.258], [3.51, 8.3, -11.358], [0.17, 5.449, -11.3], [6.632, 7.708, -11.03], [5.733, 2.11, -9.519], [6.383, 10.12, -9.925], [1.697, 5.99, -9.428], [2.016, 1.907, -9.665], [6.036, 8.046, -8.625], [6.053, 4.219, -8.57], [2.034, 11.857, -8.574], [6.021, 0.013, -8.47], [1.869, 8.139, -8.573], [2.043, 3.918, -8.362], [3.904, 8.016, -7.208], [3.921, -0.009, -7.062], [7.923, 3.977, -7.034], [0.113, 0.01, -7.092], [7.992, 8.016, -7.074], [4.168, 4.017, -7.034], [4.022, 1.999, -5.667], [4.011, 6.053, -5.708], [4.01, 9.983, -5.712], [0.001, 1.981, -5.66], [-0.01, 6.009, -5.671], [-0.01, 10.028, -5.679], [6.011, 10.018, -4.25], [6.011, 2.004, -4.25], [6.011, 6.011, -4.25], [2.004, 10.018, -4.25], [2.004, 2.004, -4.25], [2.004, 6.011, -4.25], [6.011, 12.022, -2.834], [6.011, 4.007, -2.834], [6.011, 8.014, -2.834], [2.004, 12.022, -2.834], [2.004, 4.007, -2.834], [2.004, 8.014, -2.834], [0.0, 8.014, -1.417], [0.0, 0.0, -1.417], [0.0, 4.007, -1.417], [4.007, 8.014, -1.417], [4.007, 0.0, -1.417], [4.007, 4.007, -1.417], [0.0, 10.018, 0.0], [0.0, 2.004, 0.0], [0.0, 6.011, 0.0], [4.007, 10.018, 0.0], [4.007, 2.004, 0.0], [4.007, 6.011, 0.0], [2.004, 6.011, 1.417], [2.004, 10.018, 1.417], [2.004, 2.004, 1.417], [6.011, 6.011, 1.417], [6.011, 10.018, 1.417], [6.011, 2.004, 1.417], [2.004, 8.014, 2.834], [2.004, 12.022, 2.834], [2.004, 4.007, 2.834], [6.011, 8.014, 2.834], [6.011, 12.022, 2.834], [6.011, 4.007, 2.834], [4.007, 4.007, 4.25], [4.007, 8.014, 4.25], [4.007, 0.0, 4.25], [0.0, 4.007, 4.25], [0.0, 8.014, 4.25], [0.0, 0.0, 4.25], [3.996, 6.01, 5.635], [4.008, 10.029, 5.646], [3.998, 1.99, 5.649], [-0.005, 6.01, 5.696], [0.01, 10.014, 5.674], [0.01, 2.008, 5.651], [6.02, 1.987, 7.072], [2.0, 2.015, 7.108], [5.993, 10.044, 7.092], [2.038, 6.002, 7.121], [5.96, 5.955, 7.107], [2.037, 10.052, 7.112], [5.764, 8.01, 8.509], [2.203, 4.009, 8.555], [6.248, 12.028, 8.541], [1.834, 0.011, 8.559], [5.772, 3.941, 8.53], [2.212, 8.036, 8.567], [4.042, 0.248, 9.107], [7.99, 8.065, 8.789], [-0.022, 3.993, 9.102], [7.652, 5.545, 11.269], [0.83, 2.038, 11.489], [4.303, 1.517, 11.493], [4.095, 7.542, 11.608], [7.275, 10.132, 11.69], [2.92, 4.533, 12.353], [2.788, 10.446, 12.392], [6.629, 1.345, 12.412], [6.663, 7.411, 12.411], [2.593, 2.295, 13.156], [5.054, 9.358, 13.246], [0.948, 0.068, 13.179], [1.158, 6.255, 13.223], [5.093, 3.394, 13.239], [6.674, 5.164, 13.436], [2.6, 8.27, 13.395], [6.566, 11.303, 13.62], [4.276, 0.247, 13.861], [4.35, 6.267, 13.891], [0.184, 3.215, 13.875], [0.288, 9.192, 13.913], [2.689, 4.286, 15.104], [6.715, 1.296, 15.153], [6.741, 7.298, 15.142], [2.704, 10.314, 15.166], [4.248, 2.279, 15.254], [0.316, 5.287, 15.318], [4.305, 8.293, 15.348], [0.263, 11.247, 15.402], [1.828, 1.29, 15.621], [5.845, 10.315, 15.818], [1.898, 7.31, 15.776], [5.884, 4.31, 15.792], [4.207, 0.248, 16.974], [0.268, 9.226, 17.003], [4.268, 6.227, 16.985], [0.269, 3.22, 16.949], [5.805, 2.238, 17.304], [1.82, 11.28, 17.318], [5.835, 8.253, 17.329], [1.841, 5.234, 17.295], [3.414, 3.216, 17.646], [7.424, 0.206, 17.686], [3.41, 9.223, 17.689], [7.435, 6.208, 17.675], [1.828, 1.272, 18.876], [5.823, 10.282, 18.906], [1.826, 7.266, 18.891], [5.833, 4.266, 18.884], [3.405, 5.253, 19.24], [7.409, 2.253, 19.225], [3.403, 11.282, 19.243], [7.411, 8.265, 19.248], [0.987, 4.265, 19.556], [4.988, 1.272, 19.577], [0.989, 10.287, 19.585], [4.994, 7.274, 19.58], [3.412, 3.23, 20.814], [7.417, 0.227, 20.812], [3.411, 9.238, 20.812], [7.424, 6.223, 20.8], [4.998, 5.241, 21.153], [0.993, 2.242, 21.142], [4.999, 11.26, 21.153], [0.994, 8.245, 21.148], [2.57, 6.224, 21.502], [6.578, 3.225, 21.494], [2.572, 0.228, 21.499], [6.583, 9.233, 21.495], [0.979, 4.278, 22.722], [4.979, 1.286, 22.717], [0.979, 10.305, 22.708], [4.985, 7.284, 22.712], [2.575, 8.254, 23.064], [6.586, 5.251, 23.07], [2.573, 2.25, 23.085], [6.583, 11.269, 23.069], [0.155, 7.267, 23.395], [4.132, 4.27, 23.429], [0.155, 1.262, 23.406], [4.134, 10.297, 23.405]]}, "structure_relaxed_in_r2scan": {"lattice_angstrom": [[8.015, 0.0, 0.0], [0.0, 12.022, 0.0], [-3.197, -2.312, 40.204]], "species": ["Ta", "Ta", "Ta", "Ta", "Co", "Co", "Co", "Co", "Ta", "Ta", "Ta", "Ta", "Ta", "Ta", "Ta", "Ta", "Co", "Co", "Co", "Co", "Ta", "Ta", "Ta", "Ta", "Zn", "Se", "Se", "Se", "Se", "Se", "Se", "Se", "Zn", "Zn", "Zn", "Zn", "Zn", "Se", "Se", "Se", "Se", "Se", "Se", "Zn", "Zn", "Zn", "Zn", "Zn", "Zn", "Se", "Se", "Se", "Se", "Se", "Se", "Zn", "Zn", "Zn", "Zn", "Zn", "Zn", "Se", "Se", "Se", "Se", "Se", "Se", "Zn", "Zn", "Zn", "Zn", "Zn", "Zn", "Se", "Se", "Se", "Se", "Se", "Se", "Zn", "Zn", "Zn", "Zn", "Zn", "Zn", "Se", "Se", "Se", "Se", "Se", "Se", "Zn", "Zn", "Zn", "Zn", "Zn", "Zn", "Se", "Se", "Se", "Se", "Se", "Se", "Zn", "Zn", "Zn", "Zn", "Zn", "Zn", "Se", "Se", "Se", "Se", "Se", "Se", "Zn", "Zn", "Zn", "Se", "Se", "Se", "Se", "Se", "Se", "Se", "Zn", "Zn", "Co", "Ta", "Ta", "Ta", "Ta", "Co", "Co", "Co", "Ta", "Ta", "Ta", "Ta", "Ta", "Ta", "Ta", "Ta", "Co", "Co", "Co", "Co", "Ta", "Ta", "Ta", "Ta", "Ta", "Ta", "Ta", "Ta", "Co", "Co", "Co", "Co", "Ta", "Ta", "Ta", "Ta", "Ta", "Ta", "Ta", "Ta", "Co", "Co", "Co", "Co", "Ta", "Ta", "Ta", "Ta", "Ta", "Ta", "Ta", "Ta", "Co", "Co", "Co", "Co", "Ta", "Ta", "Ta", "Ta", "Ta", "Ta", "Ta", "Ta", "Co", "Co", "Co", "Co", "Ta", "Ta", "Ta", "Ta"], "cartesian_positions_angstrom": [[1.797, 5.484, -15.532], [1.822, 11.526, -15.546], [5.787, 2.497, -15.52], [5.816, 8.502, -15.448], [7.391, 10.56, -15.175], [3.378, 7.53, -15.129], [3.352, 1.534, -15.094], [7.347, 4.536, -15.103], [4.979, 11.517, -14.936], [0.942, 2.498, -14.903], [4.958, 5.518, -14.937], [0.938, 8.474, -14.913], [3.412, 3.559, -13.658], [3.361, 9.558, -13.653], [7.398, 12.598, -13.6], [7.41, 6.59, -13.614], [1.127, 10.546, -13.397], [5.068, 1.48, -13.249], [1.034, 4.457, -13.263], [5.067, 7.536, -13.156], [2.608, 6.446, -13.006], [6.674, 9.71, -12.932], [2.547, 12.59, -12.937], [6.558, 3.492, -12.993], [0.987, 8.51, -12.119], [4.928, 5.356, -12.199], [4.725, 11.339, -12.204], [0.717, 2.437, -12.097], [0.201, 11.41, -11.45], [3.99, 2.36, -11.28], [3.567, 8.275, -11.384], [0.566, 5.79, -11.352], [6.539, 7.746, -11.068], [5.736, 2.066, -9.505], [6.345, 10.049, -10.007], [1.828, 6.044, -9.253], [2.073, 1.894, -9.7], [6.058, 7.987, -8.602], [6.075, 4.19, -8.595], [2.054, 11.86, -8.569], [6.032, -0.052, -8.505], [1.94, 8.218, -8.507], [2.046, 3.899, -8.35], [3.977, 8.022, -7.174], [3.942, -0.025, -7.064], [7.913, 3.971, -7.024], [0.12, -0.002, -7.105], [8.008, 8.024, -7.071], [4.192, 4.008, -7.038], [4.03, 1.99, -5.669], [4.018, 6.038, -5.694], [4.02, 9.988, -5.681], [-0.002, 1.972, -5.661], [-0.004, 6.008, -5.666], [-0.008, 10.031, -5.667], [6.011, 10.018, -4.25], [6.011, 2.004, -4.25], [6.011, 6.011, -4.25], [2.004, 10.018, -4.25], [2.004, 2.004, -4.25], [2.004, 6.011, -4.25], [6.011, 12.022, -2.834], [6.011, 4.007, -2.834], [6.011, 8.014, -2.834], [2.004, 12.022, -2.834], [2.004, 4.007, -2.834], [2.004, 8.014, -2.834], [0.0, 8.014, -1.417], [0.0, 0.0, -1.417], [0.0, 4.007, -1.417], [4.007, 8.014, -1.417], [4.007, 0.0, -1.417], [4.007, 4.007, -1.417], [0.0, 10.018, 0.0], [0.0, 2.004, 0.0], [0.0, 6.011, 0.0], [4.007, 10.018, 0.0], [4.007, 2.004, 0.0], [4.007, 6.011, 0.0], [2.004, 6.011, 1.417], [2.004, 10.018, 1.417], [2.004, 2.004, 1.417], [6.011, 6.011, 1.417], [6.011, 10.018, 1.417], [6.011, 2.004, 1.417], [2.004, 8.014, 2.834], [2.004, 12.022, 2.834], [2.004, 4.007, 2.834], [6.011, 8.014, 2.834], [6.011, 12.022, 2.834], [6.011, 4.007, 2.834], [4.007, 4.007, 4.25], [4.007, 8.014, 4.25], [4.007, 0.0, 4.25], [0.0, 4.007, 4.25], [0.0, 8.014, 4.25], [0.0, 0.0, 4.25], [4.0, 6.01, 5.626], [4.012, 10.03, 5.646], [3.994, 1.992, 5.648], [-0.007, 6.01, 5.688], [0.005, 10.014, 5.662], [0.01, 2.009, 5.648], [6.015, 1.992, 7.059], [1.996, 2.009, 7.108], [5.998, 10.05, 7.087], [2.041, 6.006, 7.097], [5.957, 5.97, 7.096], [2.028, 10.051, 7.091], [5.759, 8.019, 8.508], [2.216, 4.014, 8.544], [6.255, 12.035, 8.541], [1.81, -0.0, 8.56], [5.76, 3.953, 8.514], [2.224, 8.036, 8.537], [4.033, 0.195, 9.04], [7.998, 8.048, 8.765], [-0.022, 4.023, 9.012], [7.608, 5.539, 11.277], [0.81, 2.059, 11.545], [4.237, 1.584, 11.493], [4.032, 7.556, 11.641], [7.144, 10.078, 11.686], [2.905, 4.567, 12.373], [2.741, 10.458, 12.426], [6.562, 1.313, 12.38], [6.598, 7.43, 12.329], [2.581, 2.322, 13.227], [5.026, 9.364, 13.261], [0.897, 0.091, 13.196], [1.089, 6.269, 13.222], [5.058, 3.397, 13.276], [6.669, 5.206, 13.481], [2.562, 8.271, 13.454], [6.558, 11.314, 13.642], [4.213, 0.263, 13.832], [4.324, 6.268, 13.912], [0.147, 3.224, 13.875], [0.244, 9.216, 13.871], [2.649, 4.262, 15.111], [6.68, 1.308, 15.149], [6.724, 7.321, 15.132], [2.68, 10.312, 15.195], [4.247, 2.262, 15.308], [0.277, 5.304, 15.365], [4.274, 8.293, 15.384], [0.256, 11.24, 15.428], [1.817, 1.294, 15.642], [5.828, 10.312, 15.816], [1.868, 7.304, 15.759], [5.837, 4.33, 15.81], [4.228, 0.238, 17.008], [0.269, 9.225, 17.023], [4.242, 6.236, 17.015], [0.262, 3.214, 16.96], [5.81, 2.24, 17.334], [1.816, 11.277, 17.35], [5.842, 8.244, 17.353], [1.824, 5.235, 17.333], [3.401, 3.215, 17.678], [7.424, 0.21, 17.697], [3.413, 9.221, 17.723], [7.44, 6.201, 17.694], [1.841, 1.281, 18.904], [5.848, 10.289, 18.93], [1.84, 7.277, 18.92], [5.845, 4.267, 18.918], [3.414, 5.251, 19.269], [7.418, 2.249, 19.25], [3.415, 11.281, 19.273], [7.431, 8.251, 19.27], [0.993, 4.262, 19.591], [5.008, 1.274, 19.605], [1.004, 10.283, 19.612], [5.013, 7.282, 19.606], [3.442, 3.215, 20.826], [7.45, 0.208, 20.833], [3.446, 9.227, 20.834], [7.449, 6.207, 20.835], [5.029, 5.24, 21.178], [1.019, 2.226, 21.165], [5.027, 11.255, 21.181], [1.027, 8.237, 21.174], [2.606, 6.21, 21.521], [6.597, 3.21, 21.526], [2.599, 0.218, 21.516], [6.62, 9.227, 21.517], [1.022, 4.278, 22.726], [5.022, 1.28, 22.756], [1.032, 10.297, 22.74], [5.037, 7.286, 22.742], [2.626, 8.234, 23.094], [6.622, 5.248, 23.1], [2.616, 2.241, 23.091], [6.626, 11.259, 23.096], [0.214, 7.259, 23.432], [4.183, 4.251, 23.452], [0.174, 1.244, 23.436], [4.179, 10.274, 23.436]]}}, {"contact_face": "(001)", "contact_strains_percent": [4.2, 4.2], "area_angstrom2": 80.3, "formula": "Co22Se45Ta48Zn37", "electron_barrier_eV": 1.35, "hole_barrier_eV": 0.94, "interface_energy_J_per_m2": 0.83, "rough_electron_barriers_at_the_semiconductors_upper_and_lower_faces_from_the_field_in_its_middle_eV": [0.87, 1.84], "k_mesh": [4, 4, 1], "largest_force_eV_per_angstrom": 0.1, "relaxation_settled": true, "thickest_mixed_layer_angstrom": 0.2, "contact_atoms": 70, "contact_atoms_over_3.6_angstrom_from_the_semiconductors": 50, "structure_from_the_learned_potential": {"lattice_angstrom": [[4.007, 8.015, 0.0], [-8.015, 4.007, 0.0], [-3.963, 1.772, 38.028]], "species": ["Co", "Co", "Co", "Co", "Ta", "Ta", "Ta", "Ta", "Ta", "Ta", "Ta", "Ta", "Se", "Co", "Co", "Se", "Se", "Se", "Se", "Zn", "Zn", "Zn", "Se", "Se", "Se", "Se", "Se", "Zn", "Zn", "Zn", "Zn", "Zn", "Se", "Se", "Se", "Se", "Se", "Zn", "Zn", "Zn", "Zn", "Zn", "Se", "Se", "Se", "Se", "Se", "Zn", "Zn", "Zn", "Zn", "Zn", "Se", "Se", "Se", "Se", "Se", "Zn", "Zn", "Zn", "Zn", "Zn", "Se", "Se", "Se", "Se", "Se", "Zn", "Zn", "Zn", "Zn", "Zn", "Se", "Se", "Se", "Se", "Se", "Zn", "Zn", "Zn", "Zn", "Zn", "Se", "Se", "Se", "Se", "Se", "Zn", "Zn", "Zn", "Zn", "Se", "Se", "Se", "Se", "Se", "Ta", "Ta", "Ta", "Ta", "Ta", "Ta", "Ta", "Ta", "Co", "Co", "Co", "Co", "Ta", "Ta", "Ta", "Ta", "Ta", "Ta", "Ta", "Ta", "Co", "Co", "Co", "Co", "Ta", "Ta", "Ta", "Ta", "Ta", "Ta", "Ta", "Ta", "Co", "Co", "Co", "Co", "Ta", "Ta", "Ta", "Ta", "Ta", "Ta", "Ta", "Ta", "Co", "Co", "Co", "Co", "Ta", "Ta", "Ta", "Ta", "Ta", "Ta", "Ta", "Ta"], "cartesian_positions_angstrom": [[-2.033, 6.154, -14.16], [1.971, 4.157, -14.029], [-4.053, 2.144, -14.091], [-0.022, 0.153, -14.041], [-2.484, 10.51, -13.059], [-1.588, 1.808, -13.054], [2.238, 6.508, -13.043], [-3.667, 4.538, -13.059], [-6.3, 5.848, -13.026], [-0.394, 7.765, -13.047], [-0.418, 4.478, -13.028], [-3.664, 7.845, -12.983], [-3.974, 2.18, -11.697], [-2.007, 6.165, -11.667], [1.904, 4.252, -11.431], [0.079, 2.597, -11.14], [-4.215, 9.779, -11.091], [-4.283, 6.054, -11.063], [0.292, 6.149, -11.06], [-1.962, 8.48, -10.741], [-1.928, 5.968, -9.094], [-6.047, 5.938, -8.883], [2.046, 8.026, -8.703], [-6.026, 3.707, -8.51], [-2.022, 3.761, -8.502], [1.95, 4.203, -8.558], [-1.948, 8.194, -8.346], [3.876, 7.976, -7.216], [0.328, 8.051, -7.126], [-4.022, 3.942, -7.092], [-4.106, 8.087, -7.056], [-0.081, 4.005, -7.042], [0.008, 9.993, -5.626], [-4.016, 6.018, -5.7], [-4.019, 10.051, -5.638], [0.012, 1.966, -5.67], [-0.002, 6.04, -5.669], [2.004, 6.011, -4.25], [-2.004, 2.004, -4.25], [-2.004, 6.011, -4.25], [-2.004, 10.018, -4.25], [-6.011, 6.011, -4.25], [2.004, 8.014, -2.834], [-2.004, 4.007, -2.834], [-2.004, 8.014, -2.834], [-6.011, 4.007, -2.834], [-6.011, 8.014, -2.834], [-4.007, 8.014, -1.417], [0.0, 0.0, -1.417], [0.0, 4.007, -1.417], [0.0, 8.014, -1.417], [-4.007, 4.007, -1.417], [-4.007, 10.018, 0.0], [0.0, 2.004, 0.0], [0.0, 6.011, 0.0], [0.0, 10.018, 0.0], [-4.007, 6.011, 0.0], [-2.004, 6.011, 1.417], [-2.004, 10.018, 1.417], [-6.011, 6.011, 1.417], [2.004, 6.011, 1.417], [-2.004, 2.004, 1.417], [-2.004, 8.014, 2.834], [-6.011, 4.007, 2.834], [-6.011, 8.014, 2.834], [2.004, 8.014, 2.834], [-2.004, 4.007, 2.834], [0.0, 4.007, 4.25], [0.0, 8.014, 4.25], [-4.007, 4.007, 4.25], [-4.007, 8.014, 4.25], [0.0, 0.0, 4.25], [-0.008, 6.013, 5.674], [-0.012, 10.018, 5.692], [-3.996, 6.008, 5.678], [-3.995, 10.023, 5.684], [-0.016, 1.999, 5.677], [2.003, 6.048, 7.038], [-6.019, 5.854, 7.059], [-1.992, 5.906, 7.099], [-2.009, 2.152, 7.096], [-2.009, 10.097, 7.122], [-5.97, 7.98, 8.372], [1.953, 8.075, 8.504], [-1.974, 7.984, 8.513], [-5.88, 3.983, 8.608], [-2.169, 4.038, 8.614], [-0.028, 4.001, 9.556], [-7.972, 3.989, 9.658], [-4.02, 7.853, 9.775], [-0.024, 8.065, 9.913], [-3.948, 9.85, 11.228], [-0.023, 2.136, 11.235], [0.466, 5.975, 11.254], [-4.408, 5.888, 11.285], [0.021, 9.931, 11.816], [-6.31, 5.648, 13.196], [-3.656, 7.6, 13.201], [2.346, 6.253, 13.209], [-0.336, 4.26, 13.21], [-3.646, 4.346, 13.236], [-0.33, 7.524, 13.262], [-1.59, 1.62, 13.262], [-2.38, 10.25, 13.27], [-5.993, 7.946, 14.202], [-1.994, 5.934, 14.221], [-3.992, 11.948, 14.234], [0.013, 9.927, 14.246], [-5.6, 3.672, 15.519], [-2.259, 3.549, 15.523], [1.63, 8.19, 15.526], [-4.353, 6.21, 15.534], [0.287, 2.298, 15.53], [-4.258, 9.574, 15.536], [0.377, 5.65, 15.536], [-1.723, 8.318, 15.535], [0.015, 9.941, 16.684], [-5.998, 7.936, 16.687], [-3.993, 11.944, 16.681], [-1.993, 5.929, 16.688], [-2.344, 10.225, 17.897], [-0.35, 4.198, 17.906], [-3.704, 4.285, 17.903], [2.297, 6.302, 17.9], [-1.63, 1.63, 17.901], [-3.625, 7.658, 17.905], [-0.271, 7.579, 17.907], [-6.273, 5.56, 17.898], [-3.992, 11.942, 19.1], [-1.989, 5.931, 19.105], [0.016, 9.938, 19.104], [-5.996, 7.934, 19.08], [1.655, 8.215, 20.3], [-4.35, 6.202, 20.29], [0.305, 2.283, 20.294], [-1.711, 8.304, 20.3], [-5.627, 3.635, 20.296], [0.378, 5.647, 20.296], [-4.279, 9.579, 20.296], [-2.259, 3.558, 20.299], [0.018, 9.936, 21.526], [-5.996, 7.932, 21.482], [-3.997, 11.938, 21.507], [-1.989, 5.928, 21.519], [-2.375, 10.215, 22.678], [-0.339, 4.198, 22.675], [-3.702, 4.288, 22.67], [2.277, 6.32, 22.673], [-1.592, 1.642, 22.684], [-3.624, 7.656, 22.66], [-0.273, 7.565, 22.677], [-6.256, 5.53, 22.664]]}, "structure_relaxed_in_r2scan": {"lattice_angstrom": [[4.007, 8.015, 0.0], [-8.015, 4.007, 0.0], [-3.964, 1.773, 38.053]], "species": ["Co", "Co", "Co", "Co", "Ta", "Ta", "Ta", "Ta", "Ta", "Ta", "Ta", "Ta", "Se", "Co", "Co", "Se", "Se", "Se", "Se", "Zn", "Zn", "Zn", "Se", "Se", "Se", "Se", "Se", "Zn", "Zn", "Zn", "Zn", "Zn", "Se", "Se", "Se", "Se", "Se", "Zn", "Zn", "Zn", "Zn", "Zn", "Se", "Se", "Se", "Se", "Se", "Zn", "Zn", "Zn", "Zn", "Zn", "Se", "Se", "Se", "Se", "Se", "Zn", "Zn", "Zn", "Zn", "Zn", "Se", "Se", "Se", "Se", "Se", "Zn", "Zn", "Zn", "Zn", "Zn", "Se", "Se", "Se", "Se", "Se", "Zn", "Zn", "Zn", "Zn", "Zn", "Se", "Se", "Se", "Se", "Se", "Zn", "Zn", "Zn", "Zn", "Se", "Se", "Se", "Se", "Se", "Ta", "Ta", "Ta", "Ta", "Ta", "Ta", "Ta", "Ta", "Co", "Co", "Co", "Co", "Ta", "Ta", "Ta", "Ta", "Ta", "Ta", "Ta", "Ta", "Co", "Co", "Co", "Co", "Ta", "Ta", "Ta", "Ta", "Ta", "Ta", "Ta", "Ta", "Co", "Co", "Co", "Co", "Ta", "Ta", "Ta", "Ta", "Ta", "Ta", "Ta", "Ta", "Co", "Co", "Co", "Co", "Ta", "Ta", "Ta", "Ta", "Ta", "Ta", "Ta", "Ta"], "cartesian_positions_angstrom": [[-2.03, 6.157, -14.18], [1.972, 4.166, -14.049], [-4.047, 2.14, -14.124], [-0.021, 0.142, -14.055], [-2.457, 10.489, -13.033], [-1.582, 1.806, -13.034], [2.271, 6.505, -13.034], [-3.65, 4.533, -13.053], [-6.325, 5.843, -13.012], [-0.406, 7.778, -13.033], [-0.396, 4.531, -13.011], [-3.692, 7.785, -12.962], [-3.969, 2.181, -11.696], [-2.011, 6.2, -11.721], [1.922, 4.24, -11.452], [0.053, 2.612, -11.148], [-4.201, 9.779, -11.085], [-4.286, 5.997, -11.039], [0.301, 6.179, -11.048], [-1.948, 8.478, -10.726], [-1.945, 5.934, -9.178], [-6.079, 5.94, -8.824], [2.053, 8.057, -8.682], [-6.03, 3.705, -8.504], [-2.039, 3.742, -8.487], [1.946, 4.209, -8.574], [-1.947, 8.152, -8.348], [3.886, 7.973, -7.187], [0.314, 8.045, -7.11], [-4.025, 3.953, -7.077], [-4.103, 8.088, -7.059], [-0.101, 4.015, -7.043], [0.007, 9.997, -5.622], [-4.018, 6.024, -5.696], [-4.02, 10.046, -5.633], [0.014, 1.976, -5.67], [0.002, 6.038, -5.664], [2.004, 6.011, -4.25], [-2.004, 2.004, -4.25], [-2.004, 6.011, -4.25], [-2.004, 10.018, -4.25], [-6.011, 6.011, -4.25], [2.004, 8.014, -2.834], [-2.004, 4.007, -2.834], [-2.004, 8.014, -2.834], [-6.011, 4.007, -2.834], [-6.011, 8.014, -2.834], [-4.007, 8.014, -1.417], [0.0, 0.0, -1.417], [0.0, 4.007, -1.417], [0.0, 8.014, -1.417], [-4.007, 4.007, -1.417], [-4.007, 10.018, 0.0], [0.0, 2.004, 0.0], [0.0, 6.011, 0.0], [0.0, 10.018, 0.0], [-4.007, 6.011, 0.0], [-2.004, 6.011, 1.417], [-2.004, 10.018, 1.417], [-6.011, 6.011, 1.417], [2.004, 6.011, 1.417], [-2.004, 2.004, 1.417], [-2.004, 8.014, 2.834], [-6.011, 4.007, 2.834], [-6.011, 8.014, 2.834], [2.004, 8.014, 2.834], [-2.004, 4.007, 2.834], [0.0, 4.007, 4.25], [0.0, 8.014, 4.25], [-4.007, 4.007, 4.25], [-4.007, 8.014, 4.25], [0.0, 0.0, 4.25], [-0.007, 6.013, 5.671], [-0.01, 10.018, 5.687], [-3.996, 6.008, 5.673], [-3.993, 10.024, 5.681], [-0.019, 2.0, 5.676], [2.003, 6.051, 7.034], [-6.02, 5.85, 7.053], [-1.993, 5.901, 7.094], [-2.011, 2.162, 7.097], [-2.009, 10.099, 7.119], [-5.971, 7.981, 8.37], [1.945, 8.078, 8.504], [-1.974, 7.981, 8.51], [-5.868, 3.984, 8.602], [-2.18, 4.044, 8.617], [-0.032, 4.014, 9.549], [-7.972, 3.987, 9.638], [-4.022, 7.841, 9.779], [-0.033, 8.073, 9.931], [-3.926, 9.844, 11.211], [-0.048, 2.153, 11.221], [0.486, 5.978, 11.249], [-4.434, 5.856, 11.27], [0.026, 9.934, 11.821], [-6.341, 5.678, 13.172], [-3.647, 7.561, 13.176], [2.386, 6.241, 13.187], [-0.328, 4.293, 13.187], [-3.642, 4.358, 13.222], [-0.31, 7.524, 13.243], [-1.592, 1.642, 13.254], [-2.369, 10.2, 13.261], [-5.996, 7.946, 14.231], [-1.99, 5.931, 14.222], [-3.984, 11.947, 14.229], [0.016, 9.932, 14.258], [-5.624, 3.66, 15.497], [-2.276, 3.558, 15.515], [1.659, 8.205, 15.508], [-4.367, 6.228, 15.518], [0.295, 2.309, 15.52], [-4.266, 9.558, 15.523], [0.393, 5.643, 15.522], [-1.696, 8.299, 15.526], [0.014, 9.941, 16.694], [-5.994, 7.937, 16.687], [-3.986, 11.943, 16.686], [-1.987, 5.93, 16.683], [-2.339, 10.232, 17.905], [-0.367, 4.221, 17.909], [-3.702, 4.289, 17.908], [2.314, 6.307, 17.906], [-1.634, 1.633, 17.905], [-3.607, 7.641, 17.909], [-0.268, 7.574, 17.911], [-6.29, 5.557, 17.906], [-3.988, 11.941, 19.105], [-1.986, 5.933, 19.118], [0.018, 9.938, 19.107], [-5.993, 7.934, 19.08], [1.656, 8.225, 20.302], [-4.367, 6.213, 20.296], [0.305, 2.282, 20.306], [-1.692, 8.314, 20.302], [-5.627, 3.64, 20.3], [0.396, 5.642, 20.302], [-4.281, 9.579, 20.306], [-2.28, 3.547, 20.302], [0.018, 9.935, 21.536], [-5.995, 7.932, 21.488], [-3.993, 11.94, 21.513], [-1.987, 5.931, 21.523], [-2.348, 10.234, 22.709], [-0.362, 4.218, 22.693], [-3.677, 4.306, 22.705], [2.283, 6.318, 22.697], [-1.626, 1.624, 22.72], [-3.616, 7.653, 22.672], [-0.286, 7.548, 22.704], [-6.26, 5.532, 22.695]]}}], "notes_on_the_results": {"notes": ["in cells 1 and 2 the two interfaces together are rich in the semiconductor's anions, as the search could choose among a face's endings and add atoms; a real contact with fewer to draw on could have another barrier", "the search could add or remove atoms at the chemical potentials given, as if from a reservoir, and the interface energy includes what that gained; had the two crystals been their only source, with pure elements left over, the same cells would give 1.58 J/m², or less if those elements reacted in turn", "the calculated gap is 0.2 to 0.4 eV narrower than the measured one"]}, "run_times": ["structure search with the learned potential PET-MAD, 6 runs (91 to 199 atoms): 405 to 1,147 s each on 16 vCPUs (AMD EPYC, Intel Xeon).", "r²SCAN relaxation in our DFT code (199 atoms): 361 s on 60 vCPUs (AMD EPYC).", "r²SCAN single point in our DFT code (199 atoms): 529 s on 60 vCPUs (AMD EPYC).", "r²SCAN relaxation in our DFT code (152 atoms): 308 s on 16 vCPUs (AMD EPYC).", "r²SCAN single point in our DFT code (152 atoms): 222 s on 60 vCPUs (AMD EPYC)."]}